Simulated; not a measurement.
{"formula": "V2GeC", "space_group": "P6_3/mmc", "property": "stiffness", "units": {"bulk modulus": "GPa", "isotropic shear modulus": "GPa", "isotropic Young's modulus": "GPa", "elastic constant C₁₁": "GPa", "elastic constant C₁₂": "GPa", "elastic constant C₁₃": "GPa", "elastic constant C₃₃": "GPa", "elastic constant C₄₄": "GPa", "elastic constant C₆₆": "GPa"}, "notes": ["The starting structure is a calculated one from the Materials Project, with 8 atoms in the primitive cell.", "A method without structure_from relaxed the crystal itself. Its time sums all of its runs on this crystal, with any search of magnetic orders. A method with structure_from starts from that ground state, whose runs its time leaves out, and so does one with relaxed_again_from, which then relaxes the crystal by its own method. Runs on elements and free atoms, which many crystals share, are mostly left out too. Machines differ, so like runs' times can differ severalfold. K-points are counted before symmetry."], "calculated": {"learned potentials": [{"method": "PET-MAD, Reuss's bound at 300 K, on a structure that the potential relaxed and DFT didn't", "program": "the learned potential PET-MAD", "relaxed_again_from": "r²SCAN", "calculation": "quasi-harmonic phonons in a learned potential", "values": {"bulk modulus": 137}, "details": {"bulk modulus": "and 142.4 at 0 K without vibrations"}, "vCPU_hours": 0.14, "longest_run": "The learned potential PET-MAD, relaxation, and quasi-harmonic phonons in supercells (8-atom unit cell): 2.0 min on 4 vCPUs (Intel Xeon)"}, {"method": "PET-OMAD, Reuss's bound at 300 K, on a structure that the potential relaxed and DFT didn't", "program": "the learned potential PET-OMAD", "relaxed_again_from": "r²SCAN", "calculation": "quasi-harmonic phonons in a learned potential", "values": {"bulk modulus": 166}, "details": {"bulk modulus": "and 182.3 at 0 K without vibrations"}, "vCPU_hours": 0.13, "longest_run": "The learned potential PET-OMAD, relaxation, and quasi-harmonic phonons in supercells (8-atom unit cell): 1.8 min on 4 vCPUs (Intel Xeon)"}, {"method": "PET-OMat, Reuss's bound at 300 K, on a structure that the potential relaxed and DFT didn't", "program": "the learned potential PET-OMat", "relaxed_again_from": "r²SCAN", "calculation": "quasi-harmonic phonons in a learned potential", "values": {"bulk modulus": 166}, "details": {"bulk modulus": "and 179.4 at 0 K without vibrations"}, "vCPU_hours": 0.12, "longest_run": "The learned potential PET-OMat, relaxation, and quasi-harmonic phonons in supercells (8-atom unit cell): 1.7 min on 4 vCPUs (Intel Xeon)"}], "the local density approximation": [{"method": "LDA", "program": "our DFT code", "structure_from": "LDA", "calculation": "small strains", "values": {"bulk modulus": 211, "isotropic shear modulus": 116, "isotropic Young's modulus": 294, "isotropic Poisson's ratio": 0.267, "elastic constant C₁₁": 328, "elastic constant C₁₂": 142, "elastic constant C₁₃": 159, "elastic constant C₃₃": 321, "elastic constant C₄₄": 172, "elastic constant C₆₆": 93.5}, "vCPU_hours": 0.64, "longest_run": "Our DFT code, LDA relaxation in a fixed cell for the elastic constants (8 atoms, 3,174 k-points, 5 steps): 81 s on 16 vCPUs (Intel Xeon)"}], "GGAs": [{"method": "AM05", "program": "VASP 6.6.1", "structure_from": "AM05", "calculation": "small strains", "values": {"bulk modulus": 199, "isotropic shear modulus": 113, "isotropic Young's modulus": 286, "isotropic Poisson's ratio": 0.261, "elastic constant C₁₁": 319, "elastic constant C₁₂": 129, "elastic constant C₁₃": 147, "elastic constant C₃₃": 309, "elastic constant C₄₄": 161, "elastic constant C₆₆": 94.9}}, {"method": "BLYP", "program": "our DFT code", "structure_from": "BLYP", "calculation": "small strains", "values": {"bulk modulus": 157, "isotropic shear modulus": 85.2, "isotropic Young's modulus": 217, "isotropic Poisson's ratio": 0.27, "elastic constant C₁₁": 253, "elastic constant C₁₂": 104, "elastic constant C₁₃": 115, "elastic constant C₃₃": 237, "elastic constant C₄₄": 114, "elastic constant C₆₆": 74.5}, "vCPU_hours": 0.65, "longest_run": "Our DFT code, BLYP relaxation in a fixed cell for the elastic constants (8 atoms, 2,904 k-points, 5 steps): 82 s on 16 vCPUs (AMD EPYC)"}, {"method": "PBE", "program": "our DFT code", "structure_from": "PBE", "calculation": "small strains", "values": {"bulk modulus": 182, "isotropic shear modulus": 103, "isotropic Young's modulus": 259, "isotropic Poisson's ratio": 0.263, "elastic constant C₁₁": 295, "elastic constant C₁₂": 119, "elastic constant C₁₃": 132, "elastic constant C₃₃": 282, "elastic constant C₄₄": 140, "elastic constant C₆₆": 87.9}, "vCPU_hours": 0.74, "longest_run": "Our DFT code, PBE relaxation in a fixed cell for the elastic constants (8 atoms, 2,904 k-points, 5 steps): 1.7 min on 16 vCPUs (Intel Xeon)"}, {"method": "PBEsol", "program": "our DFT code", "structure_from": "PBEsol", "calculation": "small strains", "values": {"bulk modulus": 199, "isotropic shear modulus": 112, "isotropic Young's modulus": 282, "isotropic Poisson's ratio": 0.264, "elastic constant C₁₁": 316, "elastic constant C₁₂": 131, "elastic constant C₁₃": 148, "elastic constant C₃₃": 307, "elastic constant C₄₄": 160, "elastic constant C₆₆": 92.3}, "vCPU_hours": 0.6, "longest_run": "Our DFT code, PBEsol relaxation in a fixed cell for the elastic constants (8 atoms, 3,174 k-points, 5 steps): 56 s on 16 vCPUs (AMD EPYC)"}, {"method": "PBEsol, Reuss's bound at 300 K, on the crystal relaxed again in that", "program": "Our DFT code; the learned potential PET-OMAD; the learned potential PET-MAD; the learned potential PET-OMat", "relaxed_again_from": "r²SCAN", "calculation": "quasi-harmonic phonons", "notes": ["Learned potentials only chose its wavevectors and screened its stability."], "values": {"bulk modulus": 192}, "details": {"bulk modulus": "and 200.0 at 0 K without vibrations"}, "vCPU_hours": 2.1, "longest_run": "Our DFT code, PBEsol single point (32 atoms, 84 k-points): 40 s on 16 vCPUs (AMD EPYC)"}, {"method": "revPBE", "program": "our DFT code", "structure_from": "revPBE", "calculation": "small strains", "values": {"bulk modulus": 174, "isotropic shear modulus": 99.1, "isotropic Young's modulus": 250, "isotropic Poisson's ratio": 0.261, "elastic constant C₁₁": 286, "elastic constant C₁₂": 113, "elastic constant C₁₃": 125, "elastic constant C₃₃": 272, "elastic constant C₄₄": 132, "elastic constant C₆₆": 86.3}, "vCPU_hours": 0.63, "longest_run": "Our DFT code, revPBE relaxation in a fixed cell for the elastic constants (8 atoms, 2,904 k-points, 5 steps): 83 s on 16 vCPUs (Intel Xeon)"}, {"method": "RPBE", "program": "our DFT code", "structure_from": "RPBE", "calculation": "small strains", "values": {"bulk modulus": 172, "isotropic shear modulus": 97.8, "isotropic Young's modulus": 247, "isotropic Poisson's ratio": 0.261, "elastic constant C₁₁": 282, "elastic constant C₁₂": 111, "elastic constant C₁₃": 123, "elastic constant C₃₃": 269, "elastic constant C₄₄": 129, "elastic constant C₆₆": 85.6}, "vCPU_hours": 0.54, "longest_run": "Our DFT code, RPBE relaxation in a fixed cell for the elastic constants (8 atoms, 2,904 k-points, 5 steps): 54 s on 16 vCPUs (AMD EPYC)"}], "GGAs with dispersion forces": [{"method": "BEEF-vdW", "program": "VASP 6.6.1", "structure_from": "BEEF-vdW", "calculation": "small strains", "values": {"bulk modulus": 178, "isotropic shear modulus": 101, "isotropic Young's modulus": 256, "isotropic Poisson's ratio": 0.261, "elastic constant C₁₁": 286, "elastic constant C₁₂": 116, "elastic constant C₁₃": 130, "elastic constant C₃₃": 279, "elastic constant C₄₄": 142, "elastic constant C₆₆": 84.7}}, {"method": "optB86b-vdW", "program": "VASP 6.6.1", "structure_from": "optB86b-vdW", "calculation": "small strains", "values": {"bulk modulus": 189, "isotropic shear modulus": 105, "isotropic Young's modulus": 266, "isotropic Poisson's ratio": 0.265, "elastic constant C₁₁": 297, "elastic constant C₁₂": 128, "elastic constant C₁₃": 140, "elastic constant C₃₃": 288, "elastic constant C₄₄": 155, "elastic constant C₆₆": 84.4}}, {"method": "optB88-vdW", "program": "VASP 6.6.1", "structure_from": "optB88-vdW", "calculation": "small strains", "values": {"bulk modulus": 180, "isotropic shear modulus": 99.2, "isotropic Young's modulus": 251, "isotropic Poisson's ratio": 0.268, "elastic constant C₁₁": 284, "elastic constant C₁₂": 123, "elastic constant C₁₃": 134, "elastic constant C₃₃": 274, "elastic constant C₄₄": 145, "elastic constant C₆₆": 80.1}}, {"method": "PBE+D3", "program": "our DFT code", "structure_from": "PBE+D3", "calculation": "small strains", "values": {"bulk modulus": 200, "isotropic shear modulus": 113, "isotropic Young's modulus": 284, "isotropic Poisson's ratio": 0.263, "elastic constant C₁₁": 312, "elastic constant C₁₂": 132, "elastic constant C₁₃": 150, "elastic constant C₃₃": 312, "elastic constant C₄₄": 168, "elastic constant C₆₆": 89.8}, "vCPU_hours": 0.56, "longest_run": "Our DFT code, PBE+D3 relaxation in a fixed cell for the elastic constants (8 atoms, 3,174 k-points, 5 steps): 55 s on 16 vCPUs (AMD EPYC)"}, {"method": "rev-vdW-DF2", "program": "VASP 6.6.1", "structure_from": "rev-vdW-DF2", "calculation": "small strains", "values": {"bulk modulus": 187, "isotropic shear modulus": 104, "isotropic Young's modulus": 264, "isotropic Poisson's ratio": 0.265, "elastic constant C₁₁": 295, "elastic constant C₁₂": 126, "elastic constant C₁₃": 139, "elastic constant C₃₃": 286, "elastic constant C₄₄": 152, "elastic constant C₆₆": 84.3}}, {"method": "revPBE+D3", "program": "our DFT code", "structure_from": "revPBE+D3", "calculation": "small strains", "values": {"bulk modulus": 210, "isotropic shear modulus": 120, "isotropic Young's modulus": 301, "isotropic Poisson's ratio": 0.261, "elastic constant C₁₁": 322, "elastic constant C₁₂": 139, "elastic constant C₁₃": 160, "elastic constant C₃₃": 334, "elastic constant C₄₄": 187, "elastic constant C₆₆": 91.5}, "vCPU_hours": 0.53, "longest_run": "Our DFT code, revPBE+D3 relaxation in a fixed cell for the elastic constants (8 atoms, 3,174 k-points, 4 steps): 71 s on 16 vCPUs (AMD EPYC)"}, {"method": "rVV10", "program": "VASP 6.6.1", "structure_from": "rVV10", "calculation": "small strains", "values": {"bulk modulus": 173, "isotropic shear modulus": 96.3, "isotropic Young's modulus": 244, "isotropic Poisson's ratio": 0.265, "elastic constant C₁₁": 276, "elastic constant C₁₂": 113, "elastic constant C₁₃": 128, "elastic constant C₃₃": 268, "elastic constant C₄₄": 134, "elastic constant C₆₆": 81.6}}, {"method": "vdW-DF-cx", "program": "VASP 6.6.1", "structure_from": "vdW-DF-cx", "calculation": "small strains", "values": {"bulk modulus": 195, "isotropic shear modulus": 109, "isotropic Young's modulus": 275, "isotropic Poisson's ratio": 0.265, "elastic constant C₁₁": 305, "elastic constant C₁₂": 133, "elastic constant C₁₃": 145, "elastic constant C₃₃": 299, "elastic constant C₄₄": 163, "elastic constant C₆₆": 86.1}}, {"method": "vdW-DF2", "program": "VASP 6.6.1", "structure_from": "vdW-DF2", "calculation": "small strains", "values": {"bulk modulus": 143, "isotropic shear modulus": 77.1, "isotropic Young's modulus": 196, "isotropic Poisson's ratio": 0.272, "elastic constant C₁₁": 225, "elastic constant C₁₂": 87.3, "elastic constant C₁₃": 112, "elastic constant C₃₃": 217, "elastic constant C₄₄": 108, "elastic constant C₆₆": 68.9}}, {"method": "vdW-DF3-opt2", "program": "VASP 6.6.1", "structure_from": "vdW-DF3-opt2", "calculation": "small strains", "values": {"bulk modulus": 188, "isotropic shear modulus": 105, "isotropic Young's modulus": 266, "isotropic Poisson's ratio": 0.265, "elastic constant C₁₁": 297, "elastic constant C₁₂": 128, "elastic constant C₁₃": 139, "elastic constant C₃₃": 287, "elastic constant C₄₄": 155, "elastic constant C₆₆": 84.7}}], "meta-GGAs": [{"method": "LAK", "program": "VASP 6.6.1", "structure_from": "LAK", "calculation": "small strains", "values": {"bulk modulus": 195, "isotropic shear modulus": 111, "isotropic Young's modulus": 280, "isotropic Poisson's ratio": 0.261, "elastic constant C₁₁": 305, "elastic constant C₁₂": 125, "elastic constant C₁₃": 148, "elastic constant C₃₃": 305, "elastic constant C₄₄": 166, "elastic constant C₆₆": 90.2}}, {"method": "MS2", "program": "VASP 6.6.1", "structure_from": "MS2", "calculation": "small strains", "values": {"bulk modulus": 203, "isotropic shear modulus": 112, "isotropic Young's modulus": 283, "isotropic Poisson's ratio": 0.267, "elastic constant C₁₁": 311, "elastic constant C₁₂": 132, "elastic constant C₁₃": 158, "elastic constant C₃₃": 306, "elastic constant C₄₄": 174, "elastic constant C₆₆": 89.7}}, {"method": "OFR2", "program": "VASP 6.6.1", "structure_from": "OFR2", "calculation": "small strains", "values": {"bulk modulus": 198, "isotropic shear modulus": 107, "isotropic Young's modulus": 272, "isotropic Poisson's ratio": 0.272, "elastic constant C₁₁": 300, "elastic constant C₁₂": 136, "elastic constant C₁₃": 152, "elastic constant C₃₃": 306, "elastic constant C₄₄": 166, "elastic constant C₆₆": 82.1}}, {"method": "revTPSS", "program": "VASP 6.6.1", "structure_from": "revTPSS", "calculation": "small strains", "values": {"bulk modulus": 199, "isotropic shear modulus": 112, "isotropic Young's modulus": 283, "isotropic Poisson's ratio": 0.263, "elastic constant C₁₁": 309, "elastic constant C₁₂": 132, "elastic constant C₁₃": 150, "elastic constant C₃₃": 310, "elastic constant C₄₄": 169, "elastic constant C₆₆": 88.5}}, {"method": "r²SCAN", "program": "our DFT code", "structure_from": "r²SCAN", "calculation": "small strains", "values": {"bulk modulus": 196, "isotropic shear modulus": 108, "isotropic Young's modulus": 273, "isotropic Poisson's ratio": 0.268, "elastic constant C₁₁": 301, "elastic constant C₁₂": 132, "elastic constant C₁₃": 148, "elastic constant C₃₃": 303, "elastic constant C₄₄": 163, "elastic constant C₆₆": 84.6}, "vCPU_hours": 0.48, "H100_GPU_hours": 0.0092, "longest_run": "Our DFT code, r²SCAN relaxation in a fixed cell for the elastic constants (8 atoms, 2,904 k-points, 5 steps): 82 s on 16 vCPUs (AMD EPYC)"}, {"method": "r²SCAN", "program": "VASP 6.6.1", "structure_from": "r²SCAN", "calculation": "small strains", "values": {"bulk modulus": 190, "isotropic shear modulus": 107, "isotropic Young's modulus": 271, "isotropic Poisson's ratio": 0.263, "elastic constant C₁₁": 294, "elastic constant C₁₂": 126, "elastic constant C₁₃": 144, "elastic constant C₃₃": 299, "elastic constant C₄₄": 163, "elastic constant C₆₆": 84.2}}, {"method": "r²SCAN+D3", "program": "our DFT code", "structure_from": "r²SCAN+D3", "calculation": "small strains", "values": {"bulk modulus": 206, "isotropic shear modulus": 114, "isotropic Young's modulus": 288, "isotropic Poisson's ratio": 0.267, "elastic constant C₁₁": 314, "elastic constant C₁₂": 139, "elastic constant C₁₃": 158, "elastic constant C₃₃": 322, "elastic constant C₄₄": 176, "elastic constant C₆₆": 87.6}, "vCPU_hours": 1.0, "longest_run": "Our DFT code, r²SCAN+D3 relaxation in a fixed cell for the elastic constants (8 atoms, 3,174 k-points, 5 steps): 1.7 min on 16 vCPUs (AMD EPYC)"}, {"method": "r²SCAN+D4", "program": "our DFT code", "structure_from": "r²SCAN+D4", "calculation": "small strains", "values": {"bulk modulus": 201, "isotropic shear modulus": 111, "isotropic Young's modulus": 281, "isotropic Poisson's ratio": 0.268, "elastic constant C₁₁": 308, "elastic constant C₁₂": 136, "elastic constant C₁₃": 153, "elastic constant C₃₃": 312, "elastic constant C₄₄": 170, "elastic constant C₆₆": 86.1}, "vCPU_hours": 0.89, "longest_run": "Our DFT code, r²SCAN+D4 relaxation in a fixed cell for the elastic constants (8 atoms, 3,174 k-points, 5 steps): 71 s on 16 vCPUs (AMD EPYC)"}, {"method": "r²SCAN+rVV10", "program": "our DFT code", "structure_from": "r²SCAN+rVV10", "calculation": "small strains", "values": {"bulk modulus": 202, "isotropic shear modulus": 111, "isotropic Young's modulus": 281, "isotropic Poisson's ratio": 0.269, "elastic constant C₁₁": 308, "elastic constant C₁₂": 137, "elastic constant C₁₃": 154, "elastic constant C₃₃": 313, "elastic constant C₄₄": 170, "elastic constant C₆₆": 85.9}, "vCPU_hours": 1.3, "longest_run": "Our DFT code, r²SCAN+rVV10 relaxation in a fixed cell for the elastic constants (8 atoms, 3,174 k-points, 5 steps): 2.2 min on 16 vCPUs (Intel Xeon)"}, {"method": "r²SCAN, Reuss's bound at 300 K", "program": "Our DFT code; the learned potential PET-OMAD; the learned potential PET-MAD; the learned potential PET-OMat", "structure_from": "r²SCAN", "calculation": "quasi-harmonic phonons", "notes": ["Learned potentials only chose its wavevectors and screened its stability."], "values": {"bulk modulus": 188}, "details": {"bulk modulus": "and 196.9 at 0 K without vibrations"}, "vCPU_hours": 5.5, "longest_run": "Our DFT code, r²SCAN single point (32 atoms, 84 k-points): 3.9 min on 16 vCPUs (Intel Xeon)"}, {"method": "SCAN", "program": "VASP 6.6.1", "structure_from": "SCAN", "calculation": "small strains", "values": {"bulk modulus": 202, "isotropic shear modulus": 113, "isotropic Young's modulus": 285, "isotropic Poisson's ratio": 0.265, "elastic constant C₁₁": 314, "elastic constant C₁₂": 134, "elastic constant C₁₃": 154, "elastic constant C₃₃": 308, "elastic constant C₄₄": 172, "elastic constant C₆₆": 89.9}}], "hybrid functionals": [{"method": "HSE06+D3", "program": "our DFT code", "structure_from": "HSE06+D3", "calculation": "small strains in HSE06", "notes": ["Our DFT code strained the relaxed crystal in HSE06+D3. Its stresses are corrected for a coarse k-mesh by runs of r²SCAN+rVV10.", "Those differ slightly, which adds to the error of any difference between the runs, and can by itself fail a check."], "caution": "Some of these results are doubtful; see the notes after them.", "values": {"bulk modulus": 241, "isotropic shear modulus": 138, "isotropic Young's modulus": 347, "isotropic Poisson's ratio": 0.26, "elastic constant C₁₁": 362, "elastic constant C₁₂": 158, "elastic constant C₁₃": 186, "elastic constant C₃₃": 393, "elastic constant C₄₄": 222, "elastic constant C₆₆": 102}, "vCPU_hours": 6.0, "longest_run": "Our DFT code, HSE06+D3 relaxation in a fixed cell for the elastic constants (8 atoms, 243 k-points, 5 steps): 6.6 min on 16 vCPUs (Intel Xeon)", "notes_on_the_results": {"notes": ["r²SCAN has next to no gap there, so that correction is rough.", "With 300 k-points on the coarse mesh in place of 243, the bulk and shear moduli are 241 and 137 GPa, and single strains' stiffnesses move by up to 1%."]}}, {"method": "HSEsol", "program": "our DFT code", "structure_from": "HSEsol", "calculation": "small strains in a hybrid", "notes": ["Our DFT code strained the relaxed crystal in HSEsol. Its stresses are corrected for a coarse k-mesh by runs of r²SCAN.", "Those differ slightly, which adds to the error of any difference between the runs, and can by itself fail a check."], "caution": "Some of these results are doubtful; see the notes after them.", "values": {"bulk modulus": 229, "isotropic shear modulus": 126, "isotropic Young's modulus": 320, "isotropic Poisson's ratio": 0.268, "elastic constant C₁₁": 342, "elastic constant C₁₂": 153, "elastic constant C₁₃": 179, "elastic constant C₃₃": 363, "elastic constant C₄₄": 203, "elastic constant C₆₆": 94.4}, "vCPU_hours": 5.4, "longest_run": "Our DFT code, HSEsol relaxation in a fixed cell for the elastic constants (8 atoms, 243 k-points, 4 steps): 3.6 min on 16 vCPUs (AMD EPYC)", "notes_on_the_results": {"notes": ["r²SCAN has next to no gap there, so that correction is rough.", "With 300 k-points on the coarse mesh in place of 243, the bulk and shear moduli are 229 and 126 GPa, and single strains' stiffnesses move by up to 2%."]}}, {"method": "PBE0", "program": "our DFT code", "structure_from": "PBE0", "calculation": "small strains in a hybrid", "notes": ["Our DFT code strained the relaxed crystal in PBE0. Its stresses are corrected for a coarse k-mesh by runs of r²SCAN.", "With unscreened exchange a metal's shear constants may be further off.", "Those differ slightly, which adds to the error of any difference between the runs, and can by itself fail a check."], "caution": "Some of these results are doubtful; see the notes after them.", "values": {"bulk modulus": 218, "isotropic shear modulus": 124, "isotropic Young's modulus": 314, "isotropic Poisson's ratio": 0.26, "elastic constant C₁₁": 333, "elastic constant C₁₂": 157, "elastic constant C₁₃": 155, "elastic constant C₃₃": 367, "elastic constant C₄₄": 193, "elastic constant C₆₆": 88.3}, "vCPU_hours": 6.3, "longest_run": "Our DFT code, PBE0 relaxation in a fixed cell for the elastic constants (8 atoms, 243 k-points, 5 steps): 3.8 min on 16 vCPUs (AMD EPYC)", "notes_on_the_results": {"notes": ["r²SCAN has next to no gap there, so that correction is rough.", "With 300 k-points on the coarse mesh in place of 243, the bulk and shear moduli are 218 and 123 GPa, and single strains' stiffnesses move by up to 4%."]}}], "the RPA": [{"method": "RPA", "program": "VASP 6.6.1; our DFT code", "structure_from": "r²SCAN", "calculation": "the RPA on the bulk modulus", "uncertainty_of_the_calculation": {"bulk modulus": 16}, "values": {"bulk modulus": 196}}]}, "without_a_value": [{"methods": ["AFQMC on the volume, on r²SCAN in our DFT code"], "why": "Our set-up doesn't run it: As it's set up here, AFQMC walks closed shells at one k-point, so it takes only an insulator without moments, and this crystal isn't one."}, {"methods": ["small strains, on PBE+U in our DFT code"], "why": "Our set-up doesn't run it: It has no ground state to start from. PBE+U's Hubbard U and elements' energies were fitted to oxides, and don't hold in an alloy."}, {"methods": ["small strains in HSE06, on HSE06 in our DFT code"], "why": "It ran, and gave no value of this that we count. Its report says: There are no reliable elastic constants in HSE06. A strained cell lies 2.4 meV per atom lower than it would if its stress were linear in the strain, so the stresses give no reliable elastic constants. That can happen where a strain lets an open shell's orbitals or spins settle into another state, or where the crystal is near an instability."}, {"methods": ["small strains in a hybrid, on B3LYP in our DFT code", "small strains in a hybrid, on r²SCANh in our DFT code"], "why": "Our set-up doesn't run it: It has no ground state to start from. The electrons did not reach self-consistency."}, {"methods": ["small strains in a hybrid, on r²SCAN0 in our DFT code"], "why": "It ran, and gave no value of this that we count. Its report says: There are no reliable elastic constants in r²SCAN0. A strained cell lies 4.0 meV per atom lower than it would if its stress were linear in the strain, so the stresses give no reliable elastic constants. That can happen where a strain lets an open shell's orbitals or spins settle into another state, or where the crystal is near an instability."}]}